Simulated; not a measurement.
{"formula": "Rb4BiNp3S8", "space_group": "R-3m", "property": "effective masses", "method": {"name": "r²SCAN+rVV10 without spin–orbit coupling or phonons, as the bare bands' conductivity masses, averaged over each edge's carriers at 300 K", "program": "The DFT code and BoltzTraP2 26.3.1", "known_error": "We have no test on magnets or on f bands, whose masses depend strongly on the functional."}, "notes": ["A carrier's mass is the harmonic mean over directions.", "The distance to the next band is the least at one k-point, among the states within 0.1 eV of the edge.", "A density-of-states mass is that of one band with both spins which would hold as many carriers.", "Spin–orbit coupling splits a degenerate valence top, and can make the holes' density-of-states mass lighter.", "The moments are held in their order, which a real crystal may have lost at 300 K. Another order, even of nearly the same energy, can halve or double a heavy mass.", "The calculated cell is nearly 4 copies of a smaller one. That folds the bands, so the next band can be the same one, brought from another wavevector.", "In reality an actinide's 5f bands are much changed by spin–orbit coupling and by correlation, which are left out, so the figures for any edge that is made of them are only a rough guide.", "The remaining notes are on the crystal's structure and ground state.", "A partly filled 5f shell has several states in r²SCAN, and a calculation can end in one that is up to 0.1 eV per atom above the lowest, with another gap and another ranking of the magnetic orders.", "The ground state's moments on neptunium are the spins alone, without the orbital moments that spin–orbit coupling brings. The real moments on neptunium, and their order, may be quite different, or they may vanish.", "r²SCAN puts the filled 5f levels of neptunium too high and the empty ones too low, so the real gap may be much wider than r²SCAN's.", "The ground state's two gaps alone don't show whether spin–orbit coupling has inverted the bands.", "With spin–orbit coupling a gap in r²SCAN+rVV10 is usually too narrow, unless the bands are inverted, so it needn't be nearer the real one than the gap without.", "r²SCAN+rVV10 can choose the wrong magnetic order, or give one to a crystal that really has none."], "caution": "Some of these results are doubtful; see the notes after them.", "values": {"electron_mass_mₑ": 0.66, "electron_masses_by_direction_mₑ": {"in the ab plane": 0.6, "along c": 0.84}, "electron_density_of_states_mass_mₑ": 0.7, "effective_density_of_conduction_states_at_300_K_per_cm3": 1.5e+19, "distance_to_the_next_conduction_band_of_its_spin_eV": 0.0, "distance_to_the_conduction_bottom_of_the_other_spin_eV": 0.24, "hole_mass_mₑ": 1.7, "hole_masses_by_direction_mₑ": {"in the ab plane": 1.1, "along c": 22}, "hole_density_of_states_mass_mₑ": 2.4, "effective_density_of_valence_states_at_300_K_per_cm3": 9.5e+19, "distance_to_the_next_valence_band_of_its_spin_eV": 0.0, "distance_to_the_valence_top_of_the_other_spin_eV": 2.02}, "structure": {"cell": {"a": 8.328, "c": 22.848}, "sites": [["Rb", "3a", 0, 0, 0], ["Rb", "9e", 0.5, 0, 0], ["Bi", "3b", 0, 0, 0.5], ["Np", "9d", 0.5, 0, 0.5], ["S", "6c", 0, 0, 0.2325], ["S", "18h", 0.1654, 0.8346, 0.1001]], "relaxed_in": "r²SCAN+rVV10", "starting_structure": "a calculated one from the Alexandria database"}, "ground_state": {"method": "r²SCAN+rVV10", "program": "dft", "energy_above_hull_meV_per_atom": 0, "magnetic_order": "ferromagnetic", "kind_of_order_is_decided_in_this_method": false}, "notes_on_the_results": {"notes": ["Spin–orbit coupling, which is left out, takes much of r²SCAN+rVV10's gap, so the real masses may be far from these, and even several times lighter.", "Two bands of one spin meet at the conduction bottom, to within 5 meV.", "Two bands of one spin meet at the valence top, to within 5 meV.", "The gap of these bands, 0.73 eV, is well under HSE06's, 1.61, so their edges may be other states than the real ones, or have other shapes.", "The remaining notes are on the crystal's structure and ground state.", "The magnetic order is undecided, since the lowest states are too close to rank with confidence.", "The gap depends on the order: in r²SCAN+rVV10 and on the same k-points, another state, with opposed spins and no net moment, has a gap that is 0.15 eV wider."]}, "run_times": {"this_property": ["r²SCAN+rVV10 single point with band energies, 6 runs (16 atoms, 98 k-points, spin-polarised): from 3.6 min (bands at 19 k-points) to 8.5 min (bands at 320 k-points) on 16 vCPUs (Intel Xeon), summing to 37 min.", "BoltzTraP2, band interpolation and Boltzmann transport (16 atoms, 11 bands, 418 irreducible k-points): 16 s on 4 vCPUs (AMD EPYC).", "Together these used 9.9 vCPU-hours."]}}